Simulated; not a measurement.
{"formula": "NaGd2OsO6", "space_group": "P2_1/c", "property": "relaxed structure and formation energy", "method": {"name": "r²SCAN", "program": "dft", "known_error": "On oxides and halides in our tests, it missed measured formation enthalpies by 0.07 eV per atom and volumes by 1% on average. Its competing phases and elements may have used any of our builds. Put on one zero, their energies agreed within 0.13 meV per atom in nine of ten, but about one magnetic run in fifty ended in another state."}, "notes": ["A learned potential took the relaxation's first steps, and DFT finished it. No distortion of lower symmetry was looked for, except any that an order of spins or orbitals brings, so the crystal may be unstable against one.", "The values with spin–orbit coupling rest on a further run, with no atom moved and the spins started along c. All the others leave it out.", "The hull is built from a list of measured and predicted phases of these elements, in the same method. Most of those were relaxed by a learned potential and then loosely by DFT, which in a few left the potential's cell as it was.", "In our tests the cohesive energies of 22 transition metals missed by 0.4 eV per atom on average, and a compound carries its elements' errors in proportion.", "A label such as O1 counts that element's sites, in the structure's order.", "The formation energy is relative to bcc Na, ferromagnetic hcp Gd, hcp Os and O₂ molecules.", "Our list of phases has no other structure of this formula, so none was compared.", "Its gap is called direct or indirect in the zone of the magnetic cell, which is twice as large as the crystal's primitive cell and folds its bands.", "With spin–orbit coupling a gap in r²SCAN is usually too narrow, so it needn't be nearer the real one than the gap without.", "The magnetic orders were compared without spin–orbit coupling, which is strong on Os, and can change which is lowest.", "r²SCAN can choose the wrong magnetic order, or give one to a crystal that really has none."], "caution": "Some of these results are doubtful; see the notes after them.", "structure": {"cell": {"a": 5.435, "b": 5.848, "c": 9.478, "beta": 123.8}, "sites": [["Na", "2a", 0, 0, 0], ["Gd", "4e", 0.2206, 0.0732, 0.745], ["Os", "2d", 0.5, 0, 0.5], ["O", "4e", 0.1485, 0.1727, 0.4452], ["O", "4e", 0.2612, 0.7166, 0.4226], ["O", "4e", 0.4042, 0.0604, 0.2706]], "relaxed_in": "r²SCAN", "before_relaxation": {"source": "a calculated one from the Open Quantum Materials Database", "space_group": "P2_1/c", "cell": {"a": 5.409, "b": 5.839, "c": 9.427, "beta": 123.55}, "sites": [["Na", "2a", 0, 0, 0], ["Gd", "4e", 0.219, 0.0744, 0.7446], ["Os", "2d", 0.5, 0, 0.5], ["O", "4e", 0.1443, 0.1746, 0.4437], ["O", "4e", 0.2591, 0.7146, 0.4213], ["O", "4e", 0.4057, 0.0623, 0.2685]]}}, "values": {"formation_energy_eV_per_atom": -2.61, "energy_above_hull_meV_per_atom": 0, "cohesive_energy_eV_per_atom": 6.04, "band_gap_eV": 1.41, "gap_is_direct": false, "least_direct_gap_eV": 1.46, "density_g_per_cm3": 8.28, "volume_Å3_per_atom": 12.52, "magnetic_order": "antiferromagnetic", "kind_of_order_is_decided_in_this_method": true, "net_moment_μB_per_formula_unit": 0.0, "formation_energy_with_spin_orbit_eV_per_atom": -2.611, "band_gap_with_spin_orbit_eV": 1.23, "dimensions_of_bonding": 3, "is_polar": false, "nearest_neighbours_Å": {"Os–O": 1.96, "Na–O": 2.25, "Gd–O": 2.26}, "neighbours": {"Na": "6 O (2 at 2.25, 2 at 2.29 and 2 at 2.31 Å) [NaO₆ octahedron, angles 83 to 97°]", "Gd": "8 O at 2.26 to 2.95 Å [1 more O at 3.41 Å]", "Os": "6 O (2 at 1.96, 2 at 1.97 and 2 at 1.98 Å) [OsO₆ octahedron]", "O1": "1 Os at 1.96 Å, 1 Na at 2.25 Å and 3 Gd (1 at 2.31, 1 at 2.61 and 1 at 2.71 Å)", "O2": "1 Os at 1.98 Å, 1 Na at 2.31 Å and 3 Gd (1 at 2.31, 1 at 2.50 and 1 at 2.95 Å)", "O3": "1 Os at 1.97 Å, 2 Gd at 2.26 and 2.32 Å and 1 Na at 2.29 Å"}, "shortest_distances_of_other_pairs_Å": {"Na–Gd": 3.16, "Gd–Os": 3.21, "Gd–Gd": 3.82, "Na–Os": 3.94}, "lowest_mixture_of_other_formulas": [{"formula": "Gd3OsO7", "space_group": "Cmcm", "share_of_atoms": 0.733, "formation_energy_eV_per_atom": -2.974, "structure_is_from": "the Materials Project"}, {"formula": "Na3OsO4", "space_group": "P2/c", "share_of_atoms": 0.267, "formation_energy_eV_per_atom": -1.6, "structure_is_by_analogy": true}], "energy_above_that_mixture_meV_per_atom": -3}, "notes_on_the_results": {"notes": ["Through its 6 O, Na shares faces with 2 Gd, edges with 4 Gd, and corners with 2 Gd and 6 Os. Through its 8 O, Gd shares faces with 1 Na and 1 Os, edges with 2 Na, 4 Gd and 2 Os, and corners with 1 Na, 6 Gd and 1 Os. Through its 6 O, Os shares faces with 2 Gd, edges with 4 Gd, and corners with 6 Na and 2 Gd.", "The relaxed crystal is itself among the listed phases, one built by analogy with a form of NaNd₂OsO₆.", "Its band edges weren't searched for again with spin–orbit coupling, so its gap with that may be too wide.", "Without a U, the gap in r²SCAN of a compound with moments on an open d shell can be several times too narrow."]}, "run_times": {"relaxation_and_ground_state": ["The learned potential PET-OMat, first guess at the structure, which DFT may not use (20 atoms): 11 s on 4 vCPUs (AMD EPYC).", "r²SCAN single point, 17 runs (20 atoms, spin-polarised): from 18 s to 44 s (both of those: 24 k-points, light settings) on 4 vCPUs (Intel Xeon), summing to 9.3 min.", "r²SCAN single point, 9 runs (spin-polarised): from 10 s (40 atoms, 18 k-points, light settings) to 68 s (40 atoms, 80 k-points) on 16 vCPUs (Intel Xeon), summing to 3.4 min.", "r²SCAN relaxation, 3 runs (spin-polarised): from 19 s (20 atoms, 36 k-points, 6 steps) to 40 s (40 atoms, 24 k-points, 5 steps) on 16 vCPUs (Intel Xeon), summing to 81 s.", "r²SCAN single point with band energies, 3 runs (40 atoms, spin-polarised): from 30 s (18 k-points, bands at 12 k-points) to 87 s (80 k-points, bands at 61 k-points) on 16 vCPUs, summing to 2.5 min.", "r²SCAN+SOC single point with band energies (40 atoms, 18 k-points, bands at 12 k-points): 2.2 min on 16 vCPUs (Intel Xeon).", "Together these used 3.2 vCPU-hours."]}}